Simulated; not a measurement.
{"property": "migration barrier of a dopant or an impurity", "host": "In2O3", "host_structure": "bixbyite", "guest": "Mo", "defect": "interstitial Mo", "charge": 3, "unpaired_electrons": 3, "choice_of_charge": "A rough first look in r²SCAN tried the charges +6, +5, +4, +3 and +2, and set aside +2, for which it had no lowest form that held its carriers. This one was taken as the lowest of the rest over part of the gap. It needn't be the stable one at a given Fermi level.", "definition": "The highest point of the lowest path that was found on which the guest can travel without end in at least one direction, counted from the defect's lowest form (a form is a relaxed local minimum), at a fixed charge and spin. As for diffusion in equilibrium, the path needn't pass through that form, though a guest that starts there has to get out of it first. The guest may take a host atom's site while that atom stays beside it (within 3.3 Å for the lowest form, unless the path has a lower one, and about 4.7 Å on the way, or 0.3 Å more in the larger cell). It leaves out the energy to form the defect, and any trapping at others.", "method": "Plane-wave PAW DFT in our DFT code, on the host's r²SCAN lattice, with the supercell fixed and all atoms free. Forms were relaxed from many starts and joined by climbing-image elastic bands, in r²SCAN at 420 eV, in 80 sites with one mean-value k-point. The search then went on from its low forms and hops in 320 sites with one mean-value k-point. In all it took 292 relaxations and 190 bands in r²SCAN. r²SCAN's barrier is from single points on the deciding structures, at 520 eV with 2×2×2 k-points. HSE06's adds to each of those the change from r²SCAN to HSE06 in the 80-site cell, where both relaxed the forms and the bands. HSE06 had no search of its own. The number of unpaired electrons was held, and a path on which it changes could be lower. A charged cell has a uniform background, and no correction, which would nearly cancel in a barrier. There is no zero-point, thermal, spin–orbit or added dispersion term.", "known_errors": "Against measured barriers of interstitials, r²SCAN missed 13 in covalent semiconductors, mostly silicon, by 0.11 eV on average (at worst 0.75 too low); 5 of H, Li and He in TiO₂, SnO₂ and In₂O₃ by 0.42 eV on average (at worst 1.15 too low); and 10 loosely measured ones, most in nitrides, by 0.43 eV on average (at worst 1.15 too low). HSE06 did about as well. None was of a halogen or in HfO₂, ZrO₂ or Al₂O₃, and a measured barrier can include trapping or be along a harder direction. The search can miss a lower form or path. A second one, with other random starts and twice the effort, moved 3 of 97 barriers by over 0.1 eV. VASP, on the same structures, came within 0.02 eV of 18 r²SCAN barriers of closed-shell defects in hosts with a gap, on average, and 0.11 at worst.", "doubts": ["Some of these results are doubtful; see the notes after them."], "migration_barrier_eV": {"r2SCAN": 2.17, "HSE06": 2.22}, "r2SCAN_barrier_is_for_travel": "in all three dimensions", "directions": {"about": "These are r²SCAN's as relaxed, and those by extent count from form A. Directions and planes are in the conventional cell, and stand for their equivalents, which together may span more dimensions than one path does. All but the lowest had a lighter search, and so are upper bounds.", "r2SCAN_barriers_by_extent_of_travel_eV": {"in all three dimensions": 2.16}}, "path": {"about": "Structures and energies here are r²SCAN's as relaxed, before the final single points, and energies count from form A. A letter stands for all of a form's copies by symmetry, and a hop may be taken either way. Up to five of the lowest forms are listed, with those on the path. Other atoms than those named may lie well off their sites.", "forms": {"A": {"r2SCAN_energy_eV": 0.0, "is": "Mo between the sites. Nearest to the guest are 6 O at 2.09 to 2.21 Å."}, "B": {"r2SCAN_energy_eV": 0.26, "is": "Mo on a site of In, with a displaced In atom 4.0 Å from it. Nearest to the guest are 6 O at 1.98 to 2.19 Å."}, "C": {"r2SCAN_energy_eV": 0.28, "is": "Mo on a site of In, with a displaced In atom 3.9 Å from it. Nearest to the guest are 6 O at 1.97 to 2.19 Å."}, "D": {"r2SCAN_energy_eV": 0.28, "is": "Mo on a site of In, with a displaced In atom 3.7 Å from it. Nearest to the guest are 6 O at 1.98 to 2.17 Å."}, "E": {"r2SCAN_energy_eV": 0.59, "is": "Mo between the sites. Nearest to the guest are 6 O at 2.12 to 2.13 Å."}, "F": {"r2SCAN_energy_eV": 0.61, "is": "Mo 0.3 Å from a site of In, with a displaced In atom 2.8 Å from it. Nearest to the guest are 6 O at 1.97 to 2.20 Å."}, "G": {"r2SCAN_energy_eV": 0.71, "is": "Mo 0.4 Å from a site of In, with a displaced In atom 2.6 Å from it. Nearest to the guest are 3 O at 2.01 to 2.02 Å and 3 O at 2.33 Å."}, "H": {"r2SCAN_energy_eV": 1.22, "is": "Mo on a site of In, with a displaced In atom 2.8 Å from it. Nearest to the guest are 6 O at 1.91 to 2.33 Å."}}, "hops": [{"hop": 1, "between": ["A", "B"], "largest_moves": "In by 3.2 Å, Mo by 2.4 Å and In by 2.1 Å", "r2SCAN_energies_along_it_eV": [0.0, 0.64, 1.61, 2.16, 2.0, 1.97, 1.59, 0.99, 0.71, 0.3, 0.26]}, {"hop": 2, "between": ["B", "C"], "largest_moves": "In by 1.4 Å and In by 1.3 Å", "r2SCAN_energies_along_it_eV": [0.26, 0.3, 0.32, 0.32, 0.29, 0.3, 0.33, 0.34, 0.34, 0.29, 0.28]}, {"hop": 3, "between": ["C", "D"], "largest_moves": "In by 3.7 Å and In by 1.6 Å", "r2SCAN_energies_along_it_eV": [0.28, 0.49, 1.12, 1.93, 2.04, 2.09, 2.04, 1.58, 0.57, 0.28], "is_the_highest": true}, {"hop": 4, "between": ["A", "D"], "largest_moves": "In by 3.5 Å, Mo by 2.4 Å and In by 1.6 Å", "r2SCAN_energies_along_it_eV": [0.0, 0.64, 1.8, 2.16, 2.03, 1.99, 1.82, 1.31, 0.84, 0.43, 0.28]}], "a_sequence_of_hops_that_repeats": [1, 2, 3, 4], "at_the_highest_saddle": "Nearest to the guest are 4 O at 1.91 to 2.07 Å and 2 O at 2.36 Å.", "in_HSE06": "Its value is from another path than this one, which comes close in r²SCAN."}, "other_spins_with_energies_over_this_lowest_form": [{"unpaired_electrons": 1, "lowest_form_eV": {"r2SCAN": 0.34, "HSE06": 0.6}, "top_of_its_path_eV": {"r2SCAN": 2.17, "HSE06": 2.29}}], "r2SCAN_as_relaxed_by_sites_in_the_supercell_eV": {"80": 2.07, "320": 2.16, "80, for the larger cell's form and saddle": 2.07}, "structures": {"about": "The cells are the host's r²SCAN ones. The atoms are those within 4.5 Å of the guest, in Å from it, as r²SCAN relaxed them. The saddle needn't lie beside the lowest form.", "space_group": "Ia-3 (206)", "conventional_cell_ang": [[10.157, 0.0, 0.0], [0.0, 10.157, 0.0], [0.0, 0.0, 10.157]], "supercell_ang": [[-10.157, 10.157, 10.157], [10.157, -10.157, 10.157], [10.157, 10.157, -10.157]], "lowest_form": ["Mo 0.00 0.00 0.00", "O 0.13 0.13 2.08", "O 0.13 -2.08 -0.13", "O -2.08 0.13 -0.13", "O 0.10 2.20 0.24", "O 2.20 -0.24 -0.10", "O -0.24 0.10 -2.20", "In -1.59 -1.59 1.59", "In 1.50 -1.39 -1.84", "In 1.84 1.50 1.39", "In -1.39 1.84 -1.50", "O -2.64 -2.71 0.23", "O -2.71 -0.23 2.64", "O -0.23 -2.64 2.71", "O 2.90 2.53 -0.18", "O 2.53 0.18 -2.90", "O 0.18 2.90 -2.53", "In -1.22 -3.43 -1.34", "In 1.34 -1.22 3.43", "In -3.43 1.34 1.22", "O 0.17 -2.67 -2.90", "O 2.90 0.17 2.67", "O -2.67 2.90 -0.17", "In -3.80 -1.25 -1.00", "In 1.00 -3.80 1.25", "In -1.25 1.00 3.80", "In 3.85 1.00 -1.35", "In 1.35 3.85 -1.00", "In 1.00 1.35 -3.85", "O -2.61 -2.17 -2.49", "O 2.49 -2.61 2.18", "O -2.18 2.49 2.61", "In 3.84 -1.22 1.23", "In -1.22 -1.23 -3.84", "In -1.23 3.84 1.22"], "highest_saddle": ["Mo 0.00 0.00 0.00", "O 0.95 -1.26 -1.07", "O -0.95 -1.26 1.07", "O -1.20 0.94 -1.39", "O 1.20 0.94 1.39", "O -1.39 1.49 1.18", "O 1.39 1.49 -1.18", "In 0.00 2.61 0.00", "In 2.26 -0.15 -2.62", "In -2.26 -0.15 2.62", "In 2.84 2.35 0.31", "In -2.84 2.35 -0.31", "In 0.06 2.35 2.86", "In -0.06 2.35 -2.86", "In 0.00 -2.71 -2.59", "In 0.00 -2.71 2.59", "In 2.60 -2.72 -0.32", "In -2.60 -2.72 0.32", "In -2.91 -0.17 -2.57", "In 2.91 -0.17 2.57", "O -1.32 -1.20 -3.48", "O 1.32 -1.20 3.48", "O -1.41 -3.60 -1.20", "O 1.41 -3.60 1.20", "O -0.96 3.88 -1.18", "O 0.96 3.88 1.18", "O 3.70 -1.24 -1.55", "O -3.70 -1.24 1.55", "O 3.66 -1.70 1.20", "O -3.66 -1.70 -1.20", "O 1.02 1.03 -4.01", "O -1.02 1.03 4.01", "O 4.14 1.01 1.18", "O -4.14 1.01 -1.18", "O 1.42 -1.70 -3.86", "O -1.42 -1.70 3.86"]}, "notes_on_the_results": {"doubts": ["At the lowest form or the saddle a carrier is only weakly bound, and spreads over much of the supercell."]}, "warnings_in_any_run_including_those_set_aside": {"cutoff_below_recommended": "The cutoff of 420 eV is below the recommended 500 eV.", "changed_orbitals": "An atom's p, d or f electrons moved to other orbitals or atoms between two SCF runs.", "changed_spin": "The magnetic moment of an atom or the cell changed by 0.6 Bohr magnetons between two SCF runs.", "neb_electronic_states": "The barrier may be based on energies from two different electronic states.", "neb_end_point": "The last end point has a residual force of 0.33 eV/Å, so the barrier from this end point is underestimated.", "barrier_in_doubt": "The path is highest at an end point, so it has no barrier, to the accuracy of force_tolerance.", "gap_may_close": "The band gap may be spurious or overestimated because this calculation uses exact exchange with too few k-points."}, "run_times": ["a first look at one charge, with several r²SCAN relaxations side by side, in our DFT code (81 atoms): 591 s on 16 vCPUs (AMD EPYC).", "a stretch of the search, which is many r²SCAN relaxations and elastic bands, in our DFT code, 11 runs (81 atoms): 1,312 to 7,108 s each on 16 vCPUs (AMD EPYC, Intel Xeon).", "r²SCAN single point, in our DFT code, 6 runs (81 atoms): 17 to 29 s each on 16 vCPUs (AMD EPYC, Intel Xeon).", "a stretch of the search, which is many r²SCAN relaxations and elastic bands, in our DFT code, 11 runs (321 atoms): 6,146 to 17,058 s each on 32 vCPUs (Intel Xeon).", "r²SCAN single point, at the higher cutoff and on the finer mesh, in our DFT code, 9 runs (321 atoms): 594 to 1,118 s each on 32 vCPUs (AMD EPYC, Intel Xeon).", "relaxations in r²SCAN and then in HSE06, in our DFT code, 3 runs (81 atoms): 171 to 301 s each on 16 vCPUs (AMD EPYC, Intel Xeon).", "elastic bands in r²SCAN and then in HSE06, with their ends' relaxations, in our DFT code, 6 runs (81 atoms): 1,623 to 3,541 s each on 16 vCPUs (AMD EPYC, Intel Xeon).", "HSE06 single point, in our DFT code, 2 runs (81 atoms): 97 to 172 s each on 16 vCPUs (AMD EPYC, Intel Xeon)."]}